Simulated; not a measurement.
{"formula": "Bi2TiO5", "space_group": "Pnma", "property": "Seebeck coefficient against doping and temperature", "of": {"carriers": "electrons"}, "method": {"name": "Boltzmann equation at a constant relaxation time, on HSE06's bands with spin–orbit coupling, as our own script fitted them to its levels and r²SCAN's", "program": "The DFT code and BoltzTraP2 26.3.1", "known_error": "In our only tests with gaps over 1 eV in r²SCAN, on three oxides and TiCoSb, whose gaps reach 2.2 eV, it fell short of all 14 measured coefficients, typically by a third."}, "notes": ["BoltzTraP2 interpolated the bands from 113 k-points that symmetry leaves distinct, and misses further points near the edges by about 3 meV.", "Each mass is that of one parabolic band with as many electrons and the same conductivity or Seebeck coefficient.", "The values without an axis are for grains of all orientations side by side.", "While one sign of carrier conducts, the coefficient depends on how the relaxation time changes with energy, and not on its length. The second set of values has scattering in proportion to the density of states, which in doped crystals missed measurements by more, nearly always falling short, and sometimes had the wrong sign.", "The highest power factor is sought among the dopings of 10¹⁷ to 10²¹ per cm³ that give the coefficient the carriers' own sign, and leave the Fermi level within 0.5 eV of the gap.", "Doping only moves the Fermi level in the static crystal's bands, which is crude at 10²¹ per cm³. Phonon drag and polarons are left out, and whether the crystal can be so doped or so heated isn't calculated.", "The remaining notes are on the crystal's structure and ground state.", "With spin–orbit coupling a gap in r²SCAN is usually too narrow, so it needn't be nearer the real one than the gap without."], "caution": "The crystal's structure or ground state is in some doubt; see the notes after the results.", "structure": {"cell": {"a": 11.313, "b": 3.913, "c": 11.049}, "sites": [["Bi", "4c", 0.0807, 0.25, 0.2168], ["Bi", "4c", 0.1386, 0.25, 0.552], ["Ti", "4c", 0.2101, 0.25, 0.8639], ["O", "4c", 0.0107, 0.25, 0.3976], ["O", "4c", 0.0609, 0.25, 0.8159], ["O", "4c", 0.2546, 0.25, 0.0293], ["O", "4c", 0.2525, 0.25, 0.3725], ["O", "4c", 0.3134, 0.25, 0.7308]], "relaxed_in": "r²SCAN", "starting_structure": "a calculated one from the Alexandria database"}, "values": {"net_doping_per_cm3": [1e+18, 1e+19, 1e+20, 1e+21], "seebeck_coefficient_microvolt_per_K": {"300 K": [-626, -428, -233, -68], "600 K": [-705, -507, -310, -126], "900 K": [-750, -551, -354, -163]}, "seebeck_coefficient_with_scattering_by_density_of_states_microvolt_per_K": {"300 K": [-579, -381, -186, -28], "600 K": [-664, -466, -270, -100], "900 K": [-718, -520, -324, -141]}, "seebeck_coefficient_by_axis_microvolt_per_K": {"a": {"300 K": [-620, -422, -226, -52], "600 K": [-688, -490, -292, -102], "900 K": [-728, -530, -332, -139]}, "b": {"300 K": [-636, -439, -245, -88], "600 K": [-727, -529, -332, -150], "900 K": [-772, -574, -376, -184]}, "c": {"300 K": [-617, -418, -219, -43], "600 K": [-678, -480, -282, -91], "900 K": [-714, -516, -317, -120]}}, "conductivity_over_relaxation_time_1e18_per_ohm_m_s": {"300 K": [0.014, 0.14, 1.3, 8.7], "600 K": [0.0093, 0.093, 0.91, 7.1], "900 K": [0.0072, 0.072, 0.71, 6.0]}, "conductivity_over_relaxation_time_by_axis_1e18_per_ohm_m_s": {"a": {"300 K": [0.017, 0.17, 1.6, 10], "600 K": [0.011, 0.11, 1.0, 7.3], "900 K": [0.0075, 0.075, 0.73, 5.8]}, "b": {"300 K": [0.017, 0.17, 1.6, 12], "600 K": [0.013, 0.13, 1.3, 11], "900 K": [0.011, 0.11, 1.1, 10]}, "c": {"300 K": [0.0072, 0.072, 0.69, 3.6], "600 K": [0.0042, 0.042, 0.4, 2.7], "900 K": [0.0028, 0.028, 0.27, 2.0]}}, "fermi_level_above_the_conduction_band_bottom_eV": {"300 K": [-0.13, -0.07, -0.01, 0.09], "600 K": [-0.32, -0.2, -0.08, 0.06], "900 K": [-0.53, -0.35, -0.17, 0.03]}, "conductivity_mass_in_electron_masses": {"300 K": [2.0, 2.1, 2.1, 3.2], "600 K": [3.0, 3.0, 3.1, 4.0], "900 K": [3.9, 3.9, 4.0, 4.7]}, "seebeck_mass_in_electron_masses": {"300 K": [2.8, 2.8, 2.7, 2.3], "600 K": [2.6, 2.6, 2.6, 2.4], "900 K": [2.4, 2.4, 2.4, 2.3]}, "highest_power_factor_over_relaxation_time_1e10_W_per_m_K2_s": {"300 K": 7.9, "600 K": 13, "900 K": 16}, "doping_at_that_power_factor_per_cm3": {"300 K": 2e+20, "600 K": 5e+20, "900 K": 8e+20}, "seebeck_coefficient_at_that_power_factor_microvolt_per_K": {"300 K": -174, "600 K": -181, "900 K": -184}, "gap_of_these_bands_eV": 3.39}, "ground_state": {"method": "r²SCAN", "program": "dft", "energy_above_hull_meV_per_atom": 37, "magnetic_order": "none"}, "notes_on_the_results": {"notes": ["The bands are r²SCAN's, corrected by a fit to HSE06's own levels at 38 k-points. Near the edges the fit misses a point that is left out of it by about 7 meV, on average.", "The bands have a gap of 3.39 eV, against a gap of 2.62 eV in r²SCAN with spin–orbit coupling.", "Within 0.3 eV of their bottom, the conduction bands have minima at a point near k = (0, 0.17, 0.08) (2 valleys), at a point near k = (0.5, 0.1, 0.5) (2 valleys, 0.12 eV higher), at a point near k = (0, 0.11, 0) (2 valleys, 0.14 eV higher) and at Γ (one valley, 0.25 eV higher). Here k is in the reciprocal axes of the conventional cell. Near the conduction band's bottom the fit misses one of HSE06's own levels by 36 meV, so a valley there may be only the fit's, and the electrons' masses and coefficients may be well off. Valleys with a barrier of under 15 meV between them count as one.", "The remaining notes are on the crystal's structure and ground state.", "Another structure of this formula, one from the Materials Project in space group Cmc2_1, lies 23 meV per atom below the crystal.", "The ground state's band edges weren't searched for again with spin–orbit coupling, so its gap with that may be too wide.", "Without spin–orbit coupling, a wide gap in r²SCAN of an oxide of Bi is typically within about 10% of the measured edge of absorption."]}, "run_times": {"this_property": ["r²SCAN+SOC single point with band energies, 6 runs (32 atoms, 20 k-points): from 17 s (bands at 8 k-points) to 2.6 min (bands at 39 k-points) on 16 vCPUs, summing to 5.8 min.", "Gaussian-process model of a hybrid's correction to the bands, 3 runs: 2 to 3 s each on 4 vCPUs (AMD EPYC), summing to 7 s.", "HSE06+SOC single point with band energies, 5 runs (32 atoms, 12 k-points, bands at 6 k-points, light settings): 4.6 to 7.4 min each on 32 vCPUs (Intel Xeon), summing to 28 min.", "BoltzTraP2, band interpolation and Boltzmann transport (32 atoms, 18 bands, 113 irreducible k-points): 6 s on 4 vCPUs (AMD EPYC).", "BoltzTraP2, band interpolation and search for valleys (32 atoms, 18 bands, 113 irreducible k-points): 2 s on 4 vCPUs (AMD EPYC).", "Together these used 16 vCPU-hours."]}}